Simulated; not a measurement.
{"formula": "SrCa3Au", "space_group": "P2_1/m", "property": "optical response and colour of a metal", "method": {"name": "r²SCAN", "program": "dft", "known_error": "In our tests on 21 metals, its reflectance near 633 nm missed the measured one by 4 percentage points in the median, but by 19 to 28 in copper, TiN and AuAl₂, and in an earlier test by 38 in VN."}, "notes": ["The spectrum is that of independent particles, without local fields or spin–orbit coupling. The free electrons' damping isn't calculated, but taken as 0.1 eV. The transitions between bands are smeared by 0.1 eV, and their lifetimes, which would smooth peaks and dips, are left out.", "A reflectance is a flat surface's at normal incidence, and the colour is that of its mirror reflection in daylight. They and ε are means over polarisations. The film is free-standing and has that mean ε, and the sunlight is AM1.5G. The sphere is far smaller than the wavelength, and a value for a range is a mean over photon energy.", "r²SCAN puts the filled d bands of Au too high, so any transitions from them begin too low, in a true metal by some tenths of an eV.", "The lowest plasmon is taken as the first energy at which ε₁ rises through zero with an ε₂ under 2, or under 5 if that zero is sharp. The strongest peak of energy loss can lie far higher."], "caution": "The crystal's structure or ground state is in some doubt; see the notes after the results.", "structure": {"cell": {"a": 6.023, "b": 8.337, "c": 7.85, "beta": 99.39}, "sites": [["Sr", "2e", 0.0274, 0.25, 0.082], ["Ca", "2e", 0.9211, 0.25, 0.5605], ["Ca", "4f", 0.4624, 0.0209, 0.7457], ["Au", "2e", 0.386, 0.25, 0.4506]], "relaxed_in": "r²SCAN", "starting_structure": "a calculated one from the Alexandria database"}, "values": {"unscreened_plasma_energy_of_free_electrons_eV": 2.72, "least_unscreened_plasma_energy_over_polarisations_eV": 2.37, "polarisation_of_plasmon_and_onset": "in the direction in which the crystal conducts best", "lowest_plasmon_eV": 4.23, "interband_onset_eV": null, "width_of_clear_window_above_plasmon_eV": 0.0, "reflectance_percent": {"450 nm": 60, "550 nm": 65, "633 nm": 70, "650 nm": 71}, "permittivity_at_633_nm": {"ε1": -8.3, "ε2": 5.9}, "interband_ε2": {"0.5 eV": 77, "0.75 eV": 44, "1 eV": 24, "1.25 eV": 16, "1.5 eV": 11, "2 eV": 5.5, "3 eV": 2.2, "5 eV": 2.4}, "plasmonic_quality_−ε1/ε2_at_633_nm": 1.4, "colour_CIELAB": {"L*": 85, "a*": 1, "b*": 5, "C*": 5}, "sunlight_absorbed_by_an_opaque_piece_percent": 31, "daylight_through_a_10_nm_film_percent": 57, "width_of_hyperbolic_range_eV": 0.0, "absorption_of_a_small_sphere_in_water_um2_per_um3": {"400 to 700 nm": 67, "700 to 1350 nm": 6.7}, "mean_interband_ε2_from_800_to_2500_nm": 31}, "ground_state": {"method": "r²SCAN", "program": "dft", "energy_above_hull_meV_per_atom": 50, "magnetic_order": "none"}, "notes_on_the_results": {"notes": ["The free electrons' plasma energy is 2.72 eV (2.9 along b, 2.8 at 30° from c and 2.4 at 39° from a). The plasmon is given for light polarised in the direction in which the crystal conducts best. That polarisation's ε₁ first rises through zero at 3.93 eV, but with an ε₂ of 2.0 that is too damped to count as a plasmon. With such a loss a zero counts only if its width is under a fifth of its energy, and this one's width is 3.78 eV. The lowest zero that is sharp, or has little loss, is the plasmon at 4.23 eV.", "Up to 8 eV, the mean ε₂ of the transitions between bands has a local peak of 3.6 at 5.6 eV. For light polarised in the direction in which the crystal conducts best, the ε₂ of the transitions between bands is already over 1 at 0.3 eV, the lowest energy that is looked at, so no onset is given. It is over 1 at the plasmon, so no clear window, in which it would stay under 1, opens there.", "At 633 nm, by axis, ε is −9.6 + 5.5i at 48° from a, −8.3 + 5.3i at 39° from c and −6.9 + 6.9i along b. Depending on the polarisation, the reflectance runs from 64 to 75%, a contrast of 11 points.", "Between 0.5 and 5 eV, a small sphere of it in water absorbs with its most prominent peak at 3.02 eV, where its cross-section for each volume is 135 μm² per μm³ and ε is −3.0 + 1.8i for the polarisation that absorbs most. The sphere's plasmon needs ε₁ near −3.5 and a small ε₂.", "From 3.93 eV to 4.22 eV, ε₁ is negative for one polarisation and positive for another. But to count as hyperbolic it has to be larger in size than ε₂ in both, and no such range is 0.05 eV wide. Within that stretch it comes nearest at 4.12 eV, where ε is −0.17 + 2.1i along b and 0.31 + 1.4i at 17° from c.", "The remaining notes are on the crystal's structure and ground state.", "Another structure of this formula, one from Alexandria in space group Cm, lies 17 meV per atom below the crystal."]}, "run_times": {"this_property": ["r²SCAN single point with independent-particle optics (10 atoms, 160 k-points, 80-point k-mesh for the optics, 203 bands, k·p interpolation between the k-points): 73 s on 16 vCPUs (Intel Xeon)."]}}